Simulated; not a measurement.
{"fragment": "RuCp2", "formula": "RuC10H10", "covered_by": "C2H5*, 8 in the cell, or 5.0 a nm²", "abbreviations": {"Cp": "cyclopentadienyl, C5H5"}, "face": "RuAl(100)", "about": "Part of a network of reactions for the thermal atomic layer deposition of RuAl on itself. The slab was cut from the crystal at rev-vdW-DF2's lattice (a = 2.993 Å), and is 8.8 Å thick, with its lowest 57% of atoms held and Al outermost. In rev-vdW-DF2 it had the lowest surface energy of 8 endings of 5 low-index faces that aren't polar, each in its smallest cell, at chemical potentials midway between those of the film's equilibria with its two neighbouring solids. In rev-vdW-DF2's tests of this slab with Cl, CO and an adatom, a finer k-mesh than the energies' moved an energy of adsorption by up to 0.02 eV (0.9%), a wider cell (where the site was the same) by 0.02 eV (0.9%), and more held layers by 0.02 eV (1.2%), where the percentages are of those energies' mean size.", "method": "Plane-wave PAW DFT in our DFT code. rev-vdW-DF2 made the structures and vibrations, from starts that learned potentials proposed, and r²SCAN+rVV10, optB88-vdW and RPBE are single points on those structures. optB88-vdW is close kin to rev-vdW-DF2, so their agreement shows little. RPBE has no dispersion, so it binds large fragments too weakly, to the slab and to each other. A star marks what is adsorbed. Energies are electronic, with no zero-point energy unless they say so. PET-MAD ran with D3 dispersion. The slab is Al72Ru54, with its lowest 72 atoms held, in a cell of 1.61 nm² by 30 Å, with a dipole correction. Its k-mesh is 2×2 shifted for structures and 3×3 for energies, which are extrapolated from a Gaussian smearing of 0.2 eV. Each energy had a search for lower electronic states. rev-vdW-DF2's also tested for a magnet, and the other methods have spin only where it found one. In a bond or a structure the slab's atoms are marked (s) and the layer's (l), and z is from the slab's highest atom under the layer alone. Atoms count as bonded within 1.22 times the sum of their covalent radii plus 0.1 Å, and hollows of different stacking aren't told apart. Wavenumbers are with the slab held still, so by the reduced mass the stretch of a bond to one of its atoms is too low, by up to about half where that atom is much the lighter. The layer is held still too, so the stretch of a heavy atom's bond to one of its light atoms can be several times too low. The layer's copies are spectators, and whatever the equation names is added to them. Every structure has that same count, which stay whole on the slab but are arranged anew, and its energy is taken against the layer alone, as its own search arranged it, which needn't be the lowest way. What is added can squeeze the spectators into the rest of a small cell, which can cost more than on a wide face at this coverage. Only a metal atom that is added, bare or in a complex, may bond to spectators, and not if one of its ligands is their like. Any other bond to one counts as another species, and so as another step. Whether such a layer would form, or last at a process's temperature, isn't tested here.", "the_layer_alone_in_rev-vdW-DF2": {"copies_by_their_bonds": {"C to 1 Al": 8}}, "known_errors": ["Against 9 binding energies of H, O and small molecules on Ru, Rh and Ir, derived from measurements, the mean absolute error was 0.33 eV (29% of the mean size) in rev-vdW-DF2, 0.49 (43%) in r²SCAN+rVV10, 0.33 (29%) in optB88-vdW and 0.29 (25%) in RPBE. In rev-vdW-DF2, all of them were too strong. RPBE's error is mostly that of NH₃ and two alkanes, which it binds too weakly or not at all. In rev-vdW-DF2, 7 differences between them of over 0.2 eV (0.61 on average) were 25% off, and 100% had the right sign. So rev-vdW-DF2 missed our pass mark (0.2 eV and 25%, with differences under 50% off and 85% right in sign). Trends between faces are barely tested. No measured case had a halogen, a precursor or a large ligand, or was on Mo or a compound.", "In all 26 whole reactions that were checked against tabulated enthalpies (of metal halides, carbonyls and RuO₄), all four methods put the way from the gaseous precursor to the film too far uphill, by a mean 1.6 to 1.9 eV a molecule (47% to 57% of the mean size). Their spread doesn't show this error, and how it's shared among the steps is unknown.", "That check is of clean faces. Among spectators only two values were checked, water's binding among O on Ru and CO's barrier to burning among O on Rh (with 0.44 of a layer, against the measured 0.5), and the mean absolute error was 0.18 eV (20% of the mean size) in rev-vdW-DF2, 0.33 (37%) in r²SCAN+rVV10, 0.18 (21%) in optB88-vdW and 0.27 (30%) in RPBE. These are too few for a pass.", "A lower arrangement may exist. A fragment that is no step's reactant has seldom had such a start.", "Of 161 random states and tops on covered faces, a search twice as long from another seed found one lower by over 0.1 eV for 29 (18%), by 1.12 eV at most, and only a higher one for 25. It found one for 1 of the 2 that had none.", "In 14 random cases with no spin in the narrower cells, VASP's r²SCAN+rVV10 gave the saddles' heights over their two ends within 0.008 eV of this program's on average (1.0% of their mean size), and 0.04 eV at worst."], "search": "The learned potential PET-MAD relaxed 56 starts, and then 32 changes to the lowest. The starts brought the free molecule down onto the layer or into a hole in it, or took its poses from the clean face, so a lower form may lie behind a barrier. Another learned potential relaxed the lowest again. DFT relaxed 4 of the proposed structures.", "reaction": "RuCp2(g) → RuCp2*", "its_energy_eV": {"covered": {"rev-vdW-DF2": -0.45, "r²SCAN+rVV10": -0.51, "optB88-vdW": -0.63, "RPBE": 0.29, "range": "0.92 eV, 196% of their mean size (0.18 eV without RPBE)", "signs": "differ, but only by RPBE's"}, "clean": {"rev-vdW-DF2": -0.54, "r²SCAN+rVV10": -0.59, "optB88-vdW": -0.62, "RPBE": 0.17}}, "rise_from_the_clean_face_eV": {"rev-vdW-DF2": 0.09, "r²SCAN+rVV10": 0.08, "optB88-vdW": 0.0, "RPBE": 0.12, "range": "0.12 eV, of values near zero (0.09 eV without RPBE)", "signs": "too near zero to tell"}, "in_rev-vdW-DF2": {"bonded": "it lies clear of the slab", "bonded_on_the_clean_face": "no bond to the slab", "bonds_to_the_slab_Å": "none, and the nearest contact is 4.03 Å", "own_bonds_Å": {"Ru1–C2": 2.19, "Ru1–C4": 2.18, "C2–C4": 1.43, "Ru1–C6": 2.18, "C4–C6": 1.43, "Ru1–C8": 2.19, "C6–C8": 1.43, "Ru1–C10": 2.19, "C2–C10": 1.43, "C8–C10": 1.43, "Ru1–C12": 2.18, "Ru1–C14": 2.19, "C12–C14": 1.43, "Ru1–C16": 2.19, "C14–C16": 1.43, "Ru1–C18": 2.18, "C16–C18": 1.43, "Ru1–C20": 2.18, "C12–C20": 1.43, "C18–C20": 1.43}, "bader_charge_e": 0.01, "bader_charges_e": {"Ru1": 0.61, "C2": -0.1, "C4": -0.1, "C6": -0.1, "C8": -0.11, "C10": -0.1, "C12": -0.1, "C14": -0.1, "C16": -0.11, "C18": -0.11, "C20": -0.11}, "work_function_eV": {"the_layer_alone": 4.15, "with_it": 4.07}, "wavenumbers_cm-1": "22 29 35 40 49 61 76 150 154 327 382 384 386 445 446 578 579 584 586 784 786 791 794 795 800 822 823 823 825 860 861 871 871 980 981 991 992 1032 1032 1041 1042 1096 1099 1234 1237 1332 1333 1354 1354 1394 1394 1395 1396 3125 3126 3126 3128 3138 3139 3146 3146 3152 3154", "to_the_nearest_spectators_Å": ["H7–H(l) 2.36", "H7–H(l) 2.46", "H7–H(l) 2.57"], "structure_Å": "Ru1 0.00 0.00 6.24; C2 0.61 -1.98 6.94; H3 0.27 -2.43 7.87; C4 -0.02 -2.10 5.66; H5 -0.92 -2.67 5.44; C6 0.76 -1.36 4.71; H7 0.55 -1.26 3.65; C8 1.87 -0.77 5.41; H9 2.65 -0.16 4.96; C10 1.77 -1.15 6.79; H11 2.47 -0.88 7.58; C12 -1.41 0.95 7.61; H13 -1.77 0.49 8.53; C14 -0.25 1.78 7.48; H15 0.42 2.07 8.29; C16 -0.14 2.18 6.11; H17 0.63 2.82 5.69; C18 -1.23 1.59 5.39; H19 -1.43 1.71 4.33; C20 -2.02 0.83 6.31; H21 -2.92 0.28 6.08; H(l) -1.29 -1.13 2.18; H(l) 2.04 -2.68 2.30; H(l) 0.10 -3.42 2.35"}, "run_times": ["a search for a fragment's layers with the learned potential PET-MAD (252 atoms): 12,454 s on 16 vCPUs (Intel Xeon).", "anneals by molecular dynamics, and relaxations with a learned potential, and not DFT (182 atoms): 106 s on one shared H100.", "relaxations with a learned potential, and not DFT, 2 runs (182 to 203 atoms): 1 to 3 s each on one shared H100.", "rev-vdW-DF2 relaxation of a slab in our DFT code, 8 runs (182 to 203 atoms): 193 to 1,449 s each on 16 vCPUs (AMD EPYC, Intel Xeon).", "rev-vdW-DF2 single point on a slab in our DFT code, with a search for lower electronic states, 3 runs (182 atoms): 68 to 481 s each on 16 vCPUs (AMD EPYC, Intel Xeon).", "a search for a fragment's poses with the learned potential PET-MAD (147 atoms): 1,067 s on 16 vCPUs (AMD EPYC).", "a search for a fragment's poses among spectators with the learned potential PET-MAD (203 atoms): 1,649 s on 16 vCPUs (Intel Xeon).", "r²SCAN+rVV10 single point on a slab in our DFT code, with a search for lower electronic states (182 atoms): 599 s on 16 vCPUs (Intel Xeon).", "optB88-vdW single point on a slab in our DFT code, with a search for lower electronic states (182 atoms): 110 s on 16 vCPUs (AMD EPYC).", "RPBE single point on a slab in our DFT code, with a search for lower electronic states (182 atoms): 78 s on 16 vCPUs (AMD EPYC).", "rev-vdW-DF2 single point on a slab in our DFT code, with a search for lower electronic states (203 atoms): 222 s on 32 vCPUs (AMD EPYC).", "rev-vdW-DF2 force constants of an adsorbate by finite differences in our DFT code, 4 runs (203 atoms): 964 to 3,037 s each on 16 vCPUs (AMD EPYC, Intel Xeon).", "r²SCAN+rVV10 single point on a slab in our DFT code, with a search for lower electronic states (203 atoms): 175 s on 32 vCPUs (AMD EPYC).", "optB88-vdW single point on a slab in our DFT code, with a search for lower electronic states (203 atoms): 63 s on 32 vCPUs (AMD EPYC).", "RPBE single point on a slab in our DFT code, with a search for lower electronic states (203 atoms): 47 s on 32 vCPUs (AMD EPYC)."]}